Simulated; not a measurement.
{"formula": "Ta2Nb3Ru2", "space_group": "C2/m", "property": "electric field gradients and quadrupole couplings", "method": {"name": "r²SCAN", "program": "dft", "known_error": "In our tests on 74 crystals, 83 quadrupole couplings of various elements lay typically 10% from the measured ones, and within 25% four times in five, though small ones can be far off."}, "notes": ["The gradients are for atoms at rest. Vzz is the tensor's principal value of largest size. A coupling is the size of eQVzz/h, for the isotope's tabulated quadrupole moment Q (Stone, IAEA, INDC(NDS)-0833, 2021). A site's number counts its element's sites in the structure's order.", "Spin–orbit coupling is left out, which can move the gradients at and beside Ta. In our tests it moved some heavy elements' by next to nothing, and Bi's in Bi₂Se₃ by over half."], "caution": "Some of these results are doubtful; see the notes after them.", "structure": {"cell": {"a": 10.247, "b": 3.189, "c": 7.211, "beta": 98.84}, "sites": [["Ta", "4i", 0.1375, 0, 0.4296], ["Nb", "2a", 0, 0, 0], ["Nb", "4i", 0.2846, 0, 0.8557], ["Ru", "4i", 0.4289, 0, 0.2905]], "relaxed_in": "r²SCAN", "starting_structure": "a calculated one from the Alexandria database"}, "values": {"sites": {"Ta": {"Vzz_1e21_V_per_m2": 6.95, "asymmetry": 0.29, "isotope": "181Ta", "quadrupole_coupling_size_MHz": 533, "highest_NQR_line_MHz": 113}, "Nb1": {"Vzz_1e21_V_per_m2": 1.43, "asymmetry": 0.51, "Vzz_axis": "at 37° to its shortest bond (to Nb)", "isotope": "93Nb", "quadrupole_coupling_size_MHz": 11.1, "highest_NQR_line_MHz": 1.8}, "Nb2": {"Vzz_1e21_V_per_m2": -3.82, "asymmetry": 0.05, "Vzz_axis": "along b", "isotope": "93Nb", "quadrupole_coupling_size_MHz": 29.6, "highest_NQR_line_MHz": 4.93}, "Ru": {"Vzz_1e21_V_per_m2": 4.56, "asymmetry": 0.54, "isotope": "101Ru", "quadrupole_coupling_size_MHz": 50.7, "highest_NQR_line_MHz": 14.5}}}, "ground_state": {"method": "r²SCAN", "program": "dft", "energy_above_hull_meV_per_atom": 25, "magnetic_order": "none"}, "notes_on_the_results": {"notes": ["By Löwdin's projections, Nb1's d orbitals hold 4.23 electrons, and dxy + dx²−y² − (dxz + dyz)/2 − dz² is −0.22, with z along the axis of Vzz; Nb2's d orbitals hold 4.36 electrons, and dxy + dx²−y² − (dxz + dyz)/2 − dz² is −0.04, with z along the axis of Vzz. These counts move charge from anions to cations, so they compare only between sites with like neighbours, and to about 0.03 electron. A positive imbalance makes Vzz more positive, but uneven p orbitals, which aren't counted, often outweigh it.", "At Ta and Ru, a coarser mesh of k-points may change the gradient by up to a quarter, or by 0.04 × 10²¹ V/m² where it is small."]}, "run_times": {"this_property": ["r²SCAN single point with electric field gradients, 2 runs (7 atoms): 17 s (1,600 k-points) and 19 s (3,888 k-points) on 16 vCPUs (AMD EPYC).", "r²SCAN single point (7 atoms, 800 k-points): 13 s on 16 vCPUs (AMD EPYC).", "Together these used 13 vCPU-minutes."]}}